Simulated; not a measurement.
{"formula": "KNaS2O7", "space_group": "P-1", "property": "band gap under pressure", "method": {"name": "r²SCAN, from cells of slightly less and more volume with the shape and atoms relaxed, at 0 K", "program": "dft", "known_error": "In our tests of r²SCAN on nine mostly stiff crystals without moments, the gap's dE/d ln V was on average 1.0 eV from the measured one and its dE/dP 7 meV per GPa, though a soft crystal's error per GPa can be many times that."}, "notes": ["The remaining notes are on the crystal's structure and ground state.", "The gap in r²SCAN is typically 20 to 30% too narrow, by our tests."], "values": {"gap_slope_with_pressure_meV_per_GPa": 123, "gap_slope_with_log_volume_eV": -3.19, "least_direct_gap_slope_with_log_volume_eV": -3.45, "hydrostatic_bulk_modulus_GPa": 25.9}, "structure": {"cell": {"a": 5.887, "b": 7.161, "c": 7.41, "alpha": 100.98, "beta": 90.63, "gamma": 95.45}, "sites": [["K", "2i", 0.2179, 0.2778, 0.4333], ["Na", "2i", 0.1952, 0.1516, 0.9003], ["S", "2i", 0.2808, 0.671, 0.9039], ["S", "2i", 0.2982, 0.7787, 0.3067], ["O", "2i", 0.1087, 0.8953, 0.3085], ["O", "2i", 0.1073, 0.8019, 0.8943], ["O", "2i", 0.2266, 0.4815, 0.7964], ["O", "2i", 0.2804, 0.6544, 0.4394], ["O", "2i", 0.2682, 0.6217, 0.1126], ["O", "2i", 0.4804, 0.1154, 0.6952], ["O", "2i", 0.4898, 0.2436, 0.1134]], "relaxed_in": "r²SCAN", "starting_structure": "a calculated one from the Materials Project"}, "ground_state": {"method": "r²SCAN", "program": "dft", "energy_above_hull_meV_per_atom": 0, "band_gap_eV": 6.29, "magnetic_order": "none"}, "notes_on_the_results": {"notes": ["With 2% less and more volume (steps of 0.02 in ln V), and the shape and atoms relaxed, the pressure changes by +0.55 and −0.48 GPa, which is a bulk modulus of 25.9 GPa. Each 1% of volume changes a by 0.22%, b by 0.31% and c by 0.50%, and the angles too.", "The r²SCAN gap changes by +65 meV when squeezed and by −63 meV when stretched, so dE/d ln V is −3.19 eV and dE/dP is 122.9 meV per GPa.", "The least direct gap changes by +70 meV when squeezed and by −68 meV when stretched, so its dE/d ln V is −3.45 eV and its dE/dP is 133.2 meV per GPa."]}, "run_times": {"this_property": ["r²SCAN relaxation in a fixed cell, 9 runs (22 atoms, 144 k-points): from 30 s (2 steps) to 69 s (8 steps) on 16 vCPUs (AMD EPYC), summing to 7.0 min.", "r²SCAN single point with band energies, 3 runs (22 atoms, 36 k-points, bands at 37 k-points): 9 to 11 s each on 16 vCPUs (AMD EPYC), summing to 29 s.", "Together these used 2.0 vCPU-hours."]}}